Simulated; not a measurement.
{"formula": "NiGe", "space_group": "P4/nmm", "property": "Bader charges", "method": {"name": "r²SCAN, with Bader's analysis of the density", "program": "our DFT code", "known_error": "In our tests on over 100 crystals, our DFT code's and VASP's mean charges of an element differed by 0.01 e in the median, and by about 0.3 e at most, in perchlorates, where our DFT code's match a calculation with all the electrons."}, "notes": ["A Bader charge is not an oxidation state: in a salt it's usually smaller, and in an alloy it also counts how the atoms share the space.", "Our own script averages the atoms' charges, and gives any maximum of the density on a bond between two like atoms of a non-metal or metalloid to those atoms.", "Electrons between the atoms, as in an electride, count as an atom's unless the density has a maximum there."], "structure": {"origin_choice": 2, "cell": {"a": 3.297, "c": 4.77}, "sites": [["Ni", "2c", 0.25, 0.25, 0.1575], ["Ge", "2c", 0.25, 0.25, 0.6667]], "relaxed_in": "r²SCAN", "starting_structure": "a calculated one from the Alexandria database"}, "values": {"mean_charges_e": {"Ni": -0.12, "Ge": 0.12}, "mean_basin_volumes_Å3": {"Ni": 11.8, "Ge": 14.1}}, "ground_state": {"method": "r²SCAN", "program": "our DFT code", "energy_above_hull_meV_per_atom": 122, "magnetic_order": "none"}, "notes_on_the_results": {"notes": ["The remaining notes are on the crystal's structure and ground state.", "The crystal lies 122 meV per atom above another structure of this formula, a measured one (COD 9008935) in space group Pnma."]}, "run_times": {"this_property": ["Our DFT code, r²SCAN single point with Bader charges (4 atoms, 3,920 k-points): 25 s on 4 vCPUs (AMD EPYC)."]}}